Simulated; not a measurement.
{"formula": "ScZr2", "space_group": "C2/c", "property": "electric field gradients and quadrupole couplings", "method": {"name": "r²SCAN", "program": "dft", "known_error": "In our tests on 74 crystals, 83 quadrupole couplings of various elements lay typically 10% from the measured ones, and within 25% four times in five, though small ones can be far off."}, "notes": ["The gradients are for atoms at rest. Vzz is the tensor's principal value of largest size. A coupling is the size of eQVzz/h, for the isotope's tabulated quadrupole moment Q (Stone, IAEA, INDC(NDS)-0833, 2021)."], "caution": "Some of these results are doubtful; see the notes after them.", "structure": {"cell": {"a": 9.8, "b": 5.67, "c": 6.056, "beta": 122.29}, "sites": [["Sc", "4e", 0, 0.0886, 0.25], ["Zr", "8f", 0.1656, 0.4204, 0.7562]], "relaxed_in": "r²SCAN", "starting_structure": "a calculated one from the Alexandria database"}, "values": {"sites": {"Sc": {"Vzz_1e21_V_per_m2": 2.29, "asymmetry": 0.19, "Vzz_axis": "at 46° to its shortest bond (to Zr)", "isotope": "45Sc", "quadrupole_coupling_size_MHz": 12.2, "highest_NQR_line_MHz": 2.6}, "Zr": {"Vzz_1e21_V_per_m2": 5.07, "asymmetry": 0.12, "isotope": "91Zr", "quadrupole_coupling_size_MHz": 21.6, "highest_NQR_line_MHz": 6.46}}}, "ground_state": {"method": "r²SCAN", "program": "dft", "energy_above_hull_meV_per_atom": 9, "magnetic_order": "none"}, "notes_on_the_results": {"notes": ["At Zr, a coarser mesh of k-points may change the gradient by up to a quarter, or by 0.04 × 10²¹ V/m² where it is small."]}, "run_times": {"this_property": ["r²SCAN single point with electric field gradients, 2 runs (6 atoms): 10 s (11×11×11 k-mesh) and 14 s (2,816 k-points) on 16 vCPUs (AMD EPYC)."]}}